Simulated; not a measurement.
{"formula": "CaCuMg14O16", "space_group": "Pmmm", "property": "phonon spectrum", "method": {"name": "harmonic phonons by finite displacements in r²SCAN", "program": "The DFT code for the forces and phonopy 4.13 for the interpolation, with our own scripts for the force constants and sums", "known_error": "In our tests of r²SCAN on magnetic insulators, mostly with a U, the highest optical frequency at Γ, without any longitudinal shift, was typically 1% from the measured one and at worst 35% (17 crystals), and the entropy, which lacks the spins' part, up to 22% too low (4)."}, "notes": ["The force constants are from frozen waves at 8 distinct wavevectors, on a superlattice that is at least 8 Å across.", "The LO–TO splitting is from Born charges and ε∞ found by perturbation theory with PBEsol+U, on the crystal as relaxed in PBEsol+U, with a U of 7 eV on Cu, so the longitudinal modes and the highest frequency are less sure than the rest.", "The optical frequencies at Γ are without the shift of the longitudinal modes.", "On a superlattice under 10 Å across the displacements may be off by 5% or more, since it has few of the long waves on which they rest.", "The sums over the modes are given whether or not the crystal survives to each temperature, and leave out anharmonicity, thermal expansion and the spins' part.", "But for a few atoms, the crystal's cell is nearly 16 copies of a smaller one.", "The smaller cell's bands and phonon branches are folded into this one's zone, so a gap may be direct, or a state or mode lie at Γ, only by that folding.", "An instability between the calculated wavevectors could be missed, as could a weak one to a uniform strain.", "The Debye temperature is that of a Debye spectrum with the same mean frequency, and can lie far from the usual one, which rests on the sound waves.", "The dispersion's lines are in the reciprocal axes of the conventional cell, and run from Γ up to the wave that doubles the primitive cell. A point with * is interpolated, which is least sure for the lowest branches, and can make a real mode imaginary. At ζ = 0 the longitudinal modes have their shift for that direction. On a superlattice under 10 Å across, a low mode with * can be off by half or more, as one was in our test of HfVGe. Only the lowest and the highest modes are listed, and … stands for the rest.", "Wavevectors q are in the reciprocal axes of the conventional cell.", "The remaining notes are on the crystal's structure and ground state.", "r²SCAN can choose the wrong magnetic order, or give one to a crystal that really has none."], "caution": "The crystal's structure or ground state is in some doubt; see the notes after the results.", "values": {"has_imaginary_modes": false, "highest_frequency_cm-1": 720, "optical_frequencies_at_gamma_cm-1": [162, 163, 175, 189, 206, 208, 209, 216, 216, 241, 242, 252, 253, 259, 265, 270, 274, 277, 282, 285, 286, 299, 308, 308, 309, 311, 311, 317, 318, 321, 334, 335, 336, 337, 346, 347, 349, 352, 354, 354, 355, 356, 359, 362, 365, 367, 375, 378, 381, 381, 388, 392, 394, 397, 398, 403, 406, 409, 410, 411, 415, 417, 418, 423, 423, 433, 439, 447, 450, 460, 463, 464, 465, 468, 471, 471, 491, 495, 499, 515, 527, 534, 549, 566, 570, 572, 585, 599, 608, 614, 633, 643, 657], "highest_longitudinal_frequency_at_gamma_cm-1": 706, "frequencies_at_zone_boundary_cm-1": {"q = (1/2, 1/2, 1/2)": [89, 153, 184, 208, 210, 212, 221, 226, 228, 228, 233, 237, 240, 240, 240, 244, 252, 258, 261, 267, 270, 272, 273, 273, 287, 297, 298, 302, 304, 314, 317, 317, 317, 320, 322, 324, 335, 337, 342, 344, 348, 351, 359, 359, 361, 363, 365, 370, 378, 378, 378, 382, 392, 393, 396, 400, 403, 407, 407, 407, 411, 412, 412, 413, 419, 425, 430, 455, 456, 459, 461, 462, 464, 468, 469, 477, 478, 485, 515, 523, 524, 527, 536, 553, 553, 557, 562, 576, 579, 583, 606, 607, 611, 614, 629, 715], "q = (1/2, 1/2, 0)": [96, 154, 183, 207, 212, 217, 220, 221, 230, 238, 239, 243, 246, 247, 252, 252, 252, 258, 259, 265, 270, 271, 276, 279, 279, 283, 284, 289, 292, 297, 308, 314, 314, 323, 331, 332, 333, 335, 340, 342, 344, 346, 348, 350, 358, 359, 360, 367, 372, 375, 376, 380, 386, 393, 395, 401, 402, 409, 411, 412, 414, 414, 415, 420, 433, 441, 444, 449, 451, 452, 459, 465, 471, 474, 475, 477, 479, 504, 509, 526, 529, 540, 541, 549, 564, 564, 566, 571, 581, 586, 587, 599, 605, 614, 619, 712], "q = (1/2, 0, 1/2)": [99, 152, 181, 188, 202, 213, 220, 238, 243, 248, 248, 253, 253, 254, 255, 256, 257, 260, 265, 267, 269, 270, 274, 275, 276, 278, 293, 295, 296, 300, 307, 314, 316, 319, 325, 327, 331, 335, 339, 340, 340, 342, 344, 350, 351, 353, 363, 364, 368, 369, 370, 371, 374, 378, 381, 385, 389, 394, 395, 411, 428, 431, 434, 435, 435, 442, 456, 459, 464, 465, 467, 468, 468, 474, 486, 488, 497, 500, 501, 507, 513, 542, 553, 558, 560, 571, 575, 575, 580, 580, 586, 588, 592, 601, 618, 712], "q = (0, 0, 1/2)": [106, 110, 110, 113, 141, 154, 187, 195, 212, 220, 221, 223, 228, 232, 249, 251, 253, 265, 270, 273, 279, 288, 290, 297, 298, 301, 304, 305, 307, 311, 318, 318, 321, 328, 338, 340, 342, 343, 344, 347, 350, 351, 354, 363, 365, 366, 375, 377, 377, 381, 383, 386, 389, 390, 393, 394, 397, 398, 399, 406, 406, 407, 410, 416, 426, 426, 431, 433, 445, 446, 452, 453, 456, 459, 459, 461, 468, 494, 495, 503, 505, 507, 516, 522, 541, 543, 546, 564, 575, 600, 618, 619, 652, 655, 657, 696], "q = (0, 1/2, 0)": [110, 112, 117, 118, 166, 178, 181, 185, 208, 210, 214, 220, 233, 235, 239, 255, 266, 266, 266, 270, 271, 286, 289, 289, 290, 296, 302, 305, 309, 314, 319, 322, 326, 330, 331, 338, 339, 342, 344, 345, 346, 349, 358, 358, 359, 362, 374, 377, 378, 382, 382, 383, 384, 391, 391, 395, 397, 397, 403, 408, 408, 411, 412, 416, 417, 417, 418, 426, 438, 442, 446, 454, 458, 459, 463, 471, 472, 486, 508, 508, 510, 512, 521, 524, 533, 550, 551, 552, 575, 596, 616, 623, 646, 657, 676, 697], "q = (1/2, 0, 0)": [122, 151, 178, 184, 200, 204, 214, 225, 237, 246, 246, 248, 248, 250, 251, 254, 256, 258, 262, 263, 266, 267, 275, 282, 288, 303, 303, 307, 308, 308, 309, 318, 322, 324, 324, 324, 327, 328, 329, 330, 333, 335, 340, 340, 346, 348, 349, 358, 368, 368, 374, 376, 382, 389, 389, 394, 395, 401, 408, 409, 413, 415, 418, 421, 422, 433, 433, 451, 461, 462, 464, 464, 488, 489, 494, 505, 508, 519, 529, 534, 540, 551, 555, 555, 563, 563, 564, 566, 569, 573, 576, 586, 589, 595, 608, 708], "q = (0, 1/2, 1/2)": [128, 134, 137, 140, 143, 158, 163, 175, 190, 223, 227, 238, 242, 247, 251, 254, 267, 267, 271, 275, 278, 279, 289, 290, 291, 292, 295, 297, 298, 298, 299, 302, 306, 308, 336, 340, 342, 349, 351, 355, 356, 359, 361, 363, 368, 375, 376, 376, 376, 377, 378, 378, 389, 390, 394, 397, 403, 404, 405, 406, 407, 410, 414, 417, 418, 418, 421, 421, 421, 433, 434, 447, 451, 465, 465, 472, 486, 497, 503, 505, 507, 524, 524, 527, 529, 535, 553, 565, 568, 569, 587, 651, 657, 675, 678, 696]}, "dispersion_cm-1": {"(ζ, 0, 0)": {"ζ = 0": [0, 0, 0, 162, 163, 175, 189, 206, 208, 209, 216, 216, 241, 242, 252, 253, 259, "…", 608, 614, 633, 643, 706], "ζ = 1/4*": [108, 113, 139, 163, 179, 201, 211, 217, 221, 227, 236, 241, 245, 249, 254, "…", 597, 608, 617, 627, 713], "ζ = 1/2": [122, 151, 178, 184, 200, 204, 214, 225, 237, 246, 246, 248, 248, 250, 251, "…", 586, 589, 595, 609, 708]}, "(0, ζ, 0)": {"ζ = 0": [0, 0, 0, 162, 163, 175, 189, 206, 208, 209, 216, 216, 241, 242, 252, 253, 259, "…", 612, 633, 643, 657, 695], "ζ = 1/4*": [59, 60, 90, 152, 158, 176, 185, 187, 211, 217, 222, 227, 230, 238, 255, "…", 620, 641, 657, 662, 696], "ζ = 1/2": [110, 112, 117, 118, 166, 178, 181, 185, 208, 210, 215, 220, 233, 235, 239, "…", 623, 646, 657, 676, 697]}, "(0, 0, ζ)": {"ζ = 0": [0, 0, 0, 162, 163, 175, 189, 206, 208, 212, 216, 216, 241, 242, 252, 253, 260, "…", 614, 633, 643, 657, 686], "ζ = 1/4*": [56, 58, 80, 147, 154, 164, 186, 211, 215, 216, 217, 227, 227, 234, 246, 253, "…", 616, 646, 648, 657, 691], "ζ = 1/2": [106, 109, 110, 113, 141, 154, 187, 195, 212, 220, 221, 223, 228, 232, 249, "…", 619, 652, 655, 657, 696]}}, "density_of_states": {"bin_width_cm-1": 40, "percent_of_modes": [0, 0, 1, 2, 3, 6, 11, 11, 12, 13, 12, 8, 5, 6, 5, 3, 1, 1, 0]}, "mean_frequency_cm-1": 379, "mean_frequency_by_element_cm-1": {"Ca": 319, "Cu": 210, "Mg": 336, "O": 431}, "debye_temperature_of_the_mean_frequency_K": 728, "widest_gap_cm-1": 8, "branch_groups": [{"branches": 95, "range_cm-1": [0, 678], "kinetic_energy_percent": {"O": 50, "Mg": 44}}, {"branches": 1, "range_cm-1": [686, 720], "kinetic_energy_percent": {"O": 80, "Mg": 13}}], "zero_point_energy_meV_per_atom": 70.5, "vibrational_free_energy_meV_per_atom": {"50 K": 71, "100 K": 70, "200 K": 65, "298 K": 53, "600 K": -19, "1000 K": -169}, "vibrational_entropy_J_per_K_mol_atoms": {"50 K": 0.2, "100 K": 1.8, "200 K": 8.3, "298 K": 14.9, "600 K": 29.8, "1000 K": 42.0}, "isochoric_heat_capacity_J_per_K_mol_atoms": {"50 K": 0.7, "100 K": 4.9, "200 K": 14.1, "298 K": 18.8, "600 K": 23.1, "1000 K": 24.3}, "isochoric_specific_heat_at_298_K_J_per_g_K": 0.86, "mean_on_site_force_constant_N_per_m": {"Ca": 282, "Cu": 201, "Mg": 178, "O": 189}, "rms_displacement_along_one_axis_at_298_K_Å": {"Ca": 0.058, "Cu": 0.065, "Mg": 0.066, "O": 0.067}, "rms_displacement_along_one_axis_at_0_K_Å": {"Ca": 0.04, "Cu": 0.038, "Mg": 0.048, "O": 0.052}, "rms_displacement_by_axis_at_298_K_Å": {"Ca": {"a": 0.052, "b": 0.062, "c": 0.06}, "Cu": {"a": 0.067, "b": 0.054, "c": 0.072}, "Mg": {"a": 0.068, "b": 0.064, "c": 0.067}, "O": {"a": 0.069, "b": 0.064, "c": 0.069}}}, "structure": {"cell": {"a": 4.269, "b": 8.41, "c": 8.581}, "sites": [["Ca", "1a", 0, 0, 0], ["Cu", "1e", 0, 0.5, 0], ["Mg", "1c", 0, 0, 0.5], ["Mg", "1g", 0, 0.5, 0.5], ["Mg", "2o", 0.5, 0.2577, 0], ["Mg", "2p", 0.5, 0.251, 0.5], ["Mg", "2s", 0.5, 0, 0.2563], ["Mg", "2t", 0.5, 0.5, 0.2515], ["Mg", "4u", 0, 0.2552, 0.2553], ["O", "1b", 0.5, 0, 0], ["O", "1d", 0.5, 0, 0.5], ["O", "1f", 0.5, 0.5, 0], ["O", "1h", 0.5, 0.5, 0.5], ["O", "2m", 0, 0.2682, 0], ["O", "2n", 0, 0.2501, 0.5], ["O", "2q", 0, 0, 0.2625], ["O", "2r", 0, 0.5, 0.2631], ["O", "4v", 0.5, 0.2501, 0.249]], "relaxed_in": "r²SCAN", "starting_structure": "a calculated one from the Materials Project"}, "ground_state": {"method": "r²SCAN", "program": "dft", "energy_above_hull_meV_per_atom": 48, "magnetic_order": "antiferromagnetic"}, "notes_on_the_results": {"notes": ["The zone's boundary is listed only where a wave doubles the cell. The softest mode there has 76% of its kinetic energy on O and 21% on Mg. O moves furthest.", "The forces are those of its calculated antiferromagnetic order at 0 K.", "The remaining notes are on the crystal's structure and ground state.", "Learned potentials relaxed some other structures of this formula and put them higher, and DFT didn't calculate them, so one may still be lower.", "Without a U, the gap in r²SCAN of a compound with moments on an open d shell can be several times too narrow."]}, "run_times": {"this_property": ["r²SCAN single point, 146 runs (spin-polarised): from 48 s to 7.2 min (both of those: 64 atoms, 96 k-points) on 16 vCPUs, summing to 7.5 h.", "PBEsol+U single point, 3 runs (64 atoms, spin-polarised): from 18 s (3×3×3 k-mesh) to 31 s (81 k-points) on 16 vCPUs (AMD EPYC), summing to 69 s.", "PBEsol+U search for the lowest filling of the orbitals (64 atoms, 9 k-points, spin-polarised, light settings): 64 s on 4 vCPUs (Intel Xeon).", "PBEsol+U relaxation (64 atoms, 3×3×3 k-mesh, spin-polarised, 5 steps): 25 s on 16 vCPUs (AMD EPYC).", "PBEsol+U single point with band energies, 2 runs (64 atoms, 81 k-points, spin-polarised): 41 s (bands at 11 k-points) and 64 s (bands at 34 k-points) on 16 vCPUs (AMD EPYC).", "PBEsol+U DFPT permittivity and Born charges with their ground state (64 atoms, 32 k-points, further k-points of its own for the field's response, spin-polarised): 2.6 min on 16 vCPUs (AMD EPYC).", "phonopy, phonon spectrum and thermal properties from given force constants (32 atoms): 15 s on 4 vCPUs (Intel Xeon).", "phonopy, phonon density of states from given force constants (32 atoms): 3 s on 4 vCPUs (AMD EPYC).", "phonopy, phonon dispersion from given force constants (32 atoms): 2 s on 4 vCPUs (AMD EPYC).", "Together these used 122 vCPU-hours."]}}